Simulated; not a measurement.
{"formula": "Na2ZnSiO4", "space_group": "Pna2_1", "property": "band gap under pressure", "method": {"name": "r²SCAN, from cells of slightly less and more volume with the shape and atoms relaxed, at 0 K", "program": "dft", "known_error": "In our tests of r²SCAN on nine mostly stiff crystals without moments, the gap's dE/d ln V was on average 1.0 eV from the measured one and its dE/dP 7 meV per GPa, though a soft crystal's error per GPa can be many times that."}, "notes": ["The remaining notes are on the crystal's structure and ground state.", "The gap in r²SCAN is typically 20 to 30% too narrow, by our tests."], "values": {"gap_slope_with_pressure_meV_per_GPa": 48.1, "gap_slope_with_log_volume_eV": -3.66, "least_direct_gap_slope_with_log_volume_eV": -3.72, "hydrostatic_bulk_modulus_GPa": 76.2}, "structure": {"cell": {"a": 10.816, "b": 5.229, "c": 7.087}, "sites": [["Na", "4a", 0.0921, 0.2525, 0], ["Na", "4a", 0.1571, 0.7883, 0.2468], ["Zn", "4a", 0.1564, 0.7982, 0.7493], ["Si", "4a", 0.094, 0.3034, 0.498], ["O", "4a", 0.0533, 0.7623, 0.9727], ["O", "4a", 0.1094, 0.6132, 0.5248], ["O", "4a", 0.1455, 0.1649, 0.689], ["O", "4a", 0.1694, 0.2196, 0.3067]], "relaxed_in": "r²SCAN", "starting_structure": "a calculated one from the Materials Project"}, "ground_state": {"method": "r²SCAN", "program": "dft", "energy_above_hull_meV_per_atom": 0, "band_gap_eV": 3.84, "magnetic_order": "none"}, "notes_on_the_results": {"notes": ["With 2% less and more volume (steps of 0.02 in ln V), and the shape and atoms relaxed, the pressure changes by +1.55 and −1.50 GPa, which is a bulk modulus of 76.2 GPa. Each 1% of volume changes a by 0.56%, b by 0.51% and c by −0.07%.", "The r²SCAN gap changes by +73 meV when squeezed and by −73 meV when stretched, so dE/d ln V is −3.66 eV and dE/dP is 48.1 meV per GPa.", "The least direct gap changes by +74 meV when squeezed and by −75 meV when stretched, so its dE/d ln V is −3.72 eV and its dE/dP is 48.9 meV per GPa."]}, "run_times": {"this_property": ["r²SCAN relaxation in a fixed cell, 8 runs (32 atoms, 108 k-points): from 19 s (1 step) to 38 s (4 steps) on 16 vCPUs (AMD EPYC), summing to 4.3 min.", "r²SCAN single point with band energies, 3 runs (32 atoms, 36 k-points, bands at 29 k-points): 10 to 30 s each on 16 vCPUs, summing to 56 s.", "Together these used 83 vCPU-minutes."]}}